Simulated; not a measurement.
{"formula": "BaAgIn2", "space_group": "R3m", "property": "relaxed structure and formation energy", "method": {"name": "r²SCAN", "program": "dft", "known_error": "On alloys and other crystals with few anions or none in our tests, it missed measured formation enthalpies by 0.05 eV per atom and volumes by 1.5% on average. Its competing phases and elements may have used any of our builds. Put on one zero, their energies agreed within 0.13 meV per atom in nine of ten, but about one magnetic run in fifty ended in another state."}, "notes": ["The hull is built from a list of measured and predicted phases of these elements, in the same method. Most of those were relaxed by a learned potential and then loosely by DFT, which in a few left the potential's cell as it was.", "In our tests the cohesive energies of 22 transition metals missed by 0.4 eV per atom on average, and a compound carries its elements' errors in proportion.", "The states at the Fermi level are averaged over about 0.1 eV.", "A label such as In1 counts that element's sites, in the structure's order.", "The formation energy is relative to bcc Ba, fcc Ag and tetragonal In."], "caution": "Some of these results are doubtful; see the notes after them.", "values": {"formation_energy_eV_per_atom": -0.408, "energy_above_hull_meV_per_atom": 84, "cohesive_energy_eV_per_atom": 2.83, "band_gap_eV": 0.0, "states_at_fermi_level_per_eV_per_atom": 0.43, "unenhanced_sommerfeld_coefficient_mJ_per_K2_per_mol_of_atoms": 1.02, "density_g_per_cm3": 6.32, "volume_Å3_per_atom": 31.17, "magnetic_order": "none", "dimensions_of_bonding": 3, "is_polar": true, "nearest_neighbours_Å": {"Ag–In": 2.79, "Ba–Ag": 3.49}, "neighbours": {"Ba": "4 Ag (1 at 3.49 and 3 at 3.91 Å) and 7 In (3 at 3.63, 3 at 3.68 and 1 at 3.91 Å)", "Ag": "6 In (3 at 2.79 and 3 at 3.00 Å) and 4 Ba (1 at 3.49 and 3 at 3.91 Å)", "In1": "3 Ag at 2.79 Å, 3 In at 3.15 Å and 3 Ba at 3.68 Å", "In2": "3 Ag at 3.00 Å, 3 In at 3.15 Å and 4 Ba (3 at 3.63 and 1 at 3.91 Å)"}, "lowest_mixture_of_other_formulas": [{"formula": "BaIn2", "space_group": "Imma", "share_of_atoms": 0.75, "formation_energy_eV_per_atom": -0.655, "structure_is_from": "the Materials Project"}, {"formula": "Ag", "share_of_atoms": 0.25}], "energy_above_that_mixture_meV_per_atom": 84}, "structure": {"cell": {"a": 4.801, "c": 18.738}, "sites": [["Ba", "3a", 0, 0, 0], ["Ag", "3a", 0, 0, 0.1862], ["In", "3a", 0, 0, 0.5374], ["In", "3a", 0, 0, 0.7914]], "relaxed_in": "r²SCAN", "before_relaxation": {"source": "a calculated one from the Alexandria database", "space_group": "R3m", "cell": {"a": 4.869, "c": 18.558}, "sites": [["Ba", "3a", 0, 0, 0], ["Ag", "3a", 0, 0, 0.1887], ["In", "3a", 0, 0, 0.5383], ["In", "3a", 0, 0, 0.7902]]}}, "notes_on_the_results": {"notes": ["DFT reaches this structure both by itself and after a learned potential has taken the relaxation's first steps. No distortion of lower symmetry was looked for, except any that an order of spins or orbitals brings, so the crystal may be unstable against one.", "Another structure of this formula, one from Alexandria in space group P2_1/m, lies 36 meV per atom below the crystal. That structure has a formation energy of −0.444 eV per atom and 29.4 Å³ per atom, and is listed with 8 atoms in its primitive cell. On its own mesh of k-points, that structure's gap is zero in r²SCAN.", "No moments survive from a start with parallel spins."]}, "run_times": {"relaxation_and_ground_state": ["The learned potential PET-MAD, first guess at the structure, which DFT may not use (4 atoms): 14 s on 4 vCPUs (AMD EPYC).", "r²SCAN single point, 4 runs (4 atoms): from 11 s (108 k-points, spin-polarised) to 14 s (320 k-points, spin-polarised, light settings) on 4 vCPUs (Intel Xeon), summing to 49 s.", "r²SCAN relaxation, 2 runs (4 atoms): 12 s (196 k-points, 3 steps) and 24 s (320 k-points, 7 steps) on 4 vCPUs (Intel Xeon).", "r²SCAN relaxation (4 atoms, 1,936 k-points, 5 steps): 30 s on 16 vCPUs (Intel Xeon).", "r²SCAN single point with band energies (4 atoms, 320 k-points, bands at 196 k-points): 31 s on 4 vCPUs (Intel Xeon).", "Together these used 17 vCPU-minutes."]}}